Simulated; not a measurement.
{"formula": "SrS3", "space_group": "P-42_1m", "property": "point defect", "of": {"defect": "As on S's site", "site": ["S", "2c", 0, 0.5, 0.1936]}, "method": {"name": "r²SCAN supercell at one k-point, searched from several starting structures in PBEsol, corrected for its size, and set against HSE06's band edges", "program": "VASP 6.6.1, with our DFT code for the band edges and the permittivity, and pydefect 0.10.1 for the correction", "known_error": "Twenty-four acceptors' levels were 0.26 eV from measured ones on average, and mostly too deep; formation energies were 0.5 eV off for Schottky and Frenkel pairs, nearly all in halides, and a like calculation of neutral oxygen vacancies was 0.8 eV off."}, "notes": ["Charges from +1 to −1 were calculated, in a supercell of 48 atoms whose images lie 9.5 Å apart. There, at one mean-value k-point, away from Γ, VASP relaxed eleven defect structures with PBEsol, and then, with r²SCAN, the best at each charge that the defect held. A relaxation stops, often at its first step in the second functional, once it is predicted to gain under 4 meV more in the first or 8 meV in the second, and that gain is counted. One that runs out of steps may have up to 50 meV left. The size correction (after Kumagai and Oba) uses a static permittivity of 11.3 to 14.2 by axis. Of two sites it is on the one that is lowest at a charge of −1, by 1.30 eV in PBEsol. Its other charges were started only there, and on another site its levels may differ.", "The remaining notes are on the crystal's structure and ground state.", "The gap in r²SCAN is typically 20 to 30% too narrow, by our tests."], "caution": "Some of these results are doubtful; see the notes after them.", "structure": {"cell": {"a": 6.752, "c": 3.961}, "sites": [["Sr", "2a", 0, 0, 0], ["S", "2c", 0, 0.5, 0.1936], ["S", "4e", 0.1846, 0.6846, 0.4734]], "relaxed_in": "r²SCAN", "starting_structure": "a calculated one from the Materials Cloud three-dimensional crystals database, as copied in the data set Massive Atomic Diversity"}, "values": {"host_band_gap_eV": 2.59, "stable_charges": [0, -1], "further_charges_may_be_stable": true, "transition_levels": [{"charges": "0/-1", "above_valence_band_eV": 1.32, "below_conduction_band_eV": 1.26}], "formation_energy_with_fermi_level_at_valence_band_top_eV": {"0": 1.04, "-1": 2.37}, "formation_energy_with_fermi_level_in_mid_gap_eV": 1.04, "growth_for_these_energies": {"favours_the_defect": "most", "chemical_potentials_from_elements_at_0_K_eV": {"As": -0.57, "S": 0.0}, "in_equilibrium_with": ["the phases into which the crystal would decompose, in its place", "elemental S", "solid SrS from the Materials Project", "solid SrAsS₃ (structure by analogy)"]}, "unpaired_electrons": {"0": 1, "-1": 0}, "capture_of_a_carrier": {"charge_before": -1, "captures": "hole", "zero_phonon_line_eV": 1.32, "relaxation_energy_eV": 0.46, "mean_phonon_energy_meV": 26, "huang_rhys_factor": 17.2, "classical_barrier_to_nonradiative_capture_eV": 0.41, "emission_peak_if_radiative_eV": 0.87, "emission_width_at_300_K_eV": 0.38}}, "ground_state": {"method": "r²SCAN", "program": "our DFT code", "energy_above_hull_meV_per_atom": 40, "magnetic_order": "none"}, "notes_on_the_results": {"notes": ["Aligned by the mean electrostatic potential, HSE06's valence-band top lies 0.45 eV below r²SCAN's, and its conduction-band bottom 0.25 eV above r²SCAN's, whose gap is 1.89 eV with the supercell's settings. Unless it is said below, a deep level stays put while those edges move, so its depth changes by that edge's shift.", "It isn't clear whether one of its orbitals shifts with a band edge from r²SCAN to HSE06, which leaves its donor level (between 2.06 and 2.59 eV below the conduction-band bottom) unsettled.", "At a charge of −1, it has 2 S at 2.26 Å, where S had 2 S at 2.08 Å. At a charge of 0, with one unpaired electron and 53% of the atoms' spin on one As, it has 2 S at 2.21 Å, where S had 2 S at 2.08 Å.", "At a charge of +1 it or the atoms near it can rearrange, but the best such structure that was found misses being stable by 0.38 eV where it comes nearest: it has 3 S at 2.13 to 2.50 Å, where S had 2 S at 2.08 Å, and lies 0.7 Å off the site.", "These energies put the crystal 40 meV per atom above its competing phases of other formulas, so it is taken as level with them, which narrows the chemical potentials' range or fixes them.", "At a charge of −1 the defect can capture a hole from the valence-band top, which frees 1.32 eV. The atoms then move, by 2.9 amu^½ Å in mass-weighted distance, and give 0.46 eV to phonons, so the emission peaks at 0.87 eV. Of that relaxation, 0.18 eV is the correction for the cell's size, mostly for the ions' polarisation beyond it. The motion and its forces are only those within the cell. By the forces that set off that motion, the phonons' mean energy is 26 meV, and so the Huang–Rhys factor is 17. That makes the band 0.26 eV wide at half its height in the cold, and 0.38 eV at 300 K. The two states' parabolas cross 0.41 eV up, which is the classical barrier to capture without light. Any error in HSE06's gap passes into these energies. Stiff modes rule the phonons' mean energy, so the Huang–Rhys factor is a lower bound. The hole is taken from its band's edge, though by this method it first traps itself in this crystal, by perhaps 0.19 eV, which would lower the zero-phonon line by as much. In our tests in GaN, this method's emission peaks were 0.15 to 0.9 eV too low.", "These numbers aren't settled, and are only for information. With the Fermi level at the valence-band top, the formation energy came out at 1.42 eV at a charge of +1.", "With the Fermi level less than 0.22 eV below the conduction-band bottom its energy is below zero, so it would form until it had pushed the Fermi level back.", "Only the nearest neighbours are listed, so longer bonds may be left out. HSE06 often makes so wide a gap too narrow, by a few tenths of an eV or, in the widest, by over 2 eV, so levels may lie further from one edge or both than is given, and one just inside the true gap may be missed. The edges' error also passes into the formation energies of charged states, and of those with a shallow or localised carrier.", "The remaining notes are on the crystal's structure and ground state.", "Another structure of this formula, one from the Materials Project in space group Aea2, lies 7 meV per atom below the crystal."]}, "run_times": {"this_property": ["Our DFT code, r²SCAN single point (8 atoms, 48 k-points): 5 s on 4 vCPUs (AMD EPYC).", "Our DFT code, HSE06 single point with band energies (8 atoms, 54 k-points, bands at 3 k-points): 29 s on 16 vCPUs (AMD EPYC).", "Our DFT code, r²SCAN single point with band energies (8 atoms, 108 k-points, bands at 4 k-points): 8 s on 4 vCPUs (AMD EPYC).", "Our DFT code, r²SCAN DFPT Γ-point phonons, permittivity and Born charges with their ground state (8 atoms, 80 k-points, further k-points of its own for the field's response): 18 s on 16 vCPUs (AMD EPYC).", "pydefect, finite-size charge corrections, 11 runs: 2 s each on 4 vCPUs, summing to 22 s.", "Its runs, timed or not, include those on the perfect crystal, and any on an element, but not those behind its hull of competing phases."]}}